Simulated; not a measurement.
{"formula": "V2CuGa", "space_group": "Pmmm", "property": "magnetocrystalline anisotropy and orbital moments", "method": {"name": "r²SCAN with spin–orbit coupling, in the projected form, by second variation, summed by tetrahedra", "program": "dft", "known_error": "On 20 ferromagnetic metals in our tests, given their measured structures and orders, it had the measured easy direction for 16 and the anisotropy constant within a factor of two for 10, but another order can reverse its sign. r²SCAN has no unique form for spins that can tilt. On 60 random magnets with small cells, in the DFT code but with smearing, older PAW data and coarser k-meshes, the spin–orbit part in its multicollinear form, which we trust less, differed from the projected form's by a median of 21%, and had the other sign for 6. In the projected form, second variation came within 10% of self-consistent runs for 56 of the 58 of those that had both."}, "notes": ["The anisotropy is for 0 K, and includes the dipolar energy. We haven't tested the orbital moments against measurements.", "The remaining notes are on the crystal's structure and ground state.", "r²SCAN can give a metal moments that are too large, or that the real one lacks, and can choose the wrong order."], "structure": {"cell": {"a": 2.612, "b": 4.029, "c": 5.084}, "sites": [["V", "2q", 0, 0, 0.2469], ["Cu", "1f", 0.5, 0.5, 0], ["Ga", "1h", 0.5, 0.5, 0.5]], "relaxed_in": "r²SCAN", "starting_structure": "a calculated one from the Alexandria database"}, "values": {"anisotropy_constant_MJ_per_m3": 0.099, "anisotropy_energy_meV_per_magnetic_atom": 0.017, "easy_axis": "b", "hard_axis": "c", "direction_is_clear_of_the_k_point_error": true, "orbital_moments_μB": {"spins along b": {"V": -0.016}, "spins along a": {"V": -0.018}}}, "ground_state": {"method": "r²SCAN", "program": "dft", "energy_above_hull_meV_per_atom": 37, "magnetic_order": "antiferromagnetic"}, "notes_on_the_results": {"notes": ["In the calculated order, spins are opposed in all of the V–V pairs at 2.51 Å and in all at 2.57 Å. The real crystal's pattern can be another.", "Spin–orbit coupling is added to the collinear state by second variation. In r²SCAN the spin moments within atomic spheres are V ±1.38 μB.", "The easiest direction is b. Spins along a cost 0.0166 meV per magnetic atom more, and along c, the hardest, 0.0220. The barrier between the first two is K = 0.099 MJ/m³, to within about 0.004 from the k-points and how they are summed.", "In meV per magnetic atom, the energy along a less that along b is made of +0.0038 from spin–orbit coupling in second variation with smearing, −0.0002 from removing the smearing and +0.0129 from the dipolar fields between the atoms (without a sample's shape). Half the change in each element's spin–orbit energy is V +0.0040, Cu −0.0006, Ga +0.0004. That splits what two elements cause together equally between them, and would add up to the first part if second order were exact.", "Orbital moments are means over a site's atoms, projected on orthogonalised (Löwdin) atomic orbitals, in second variation, and positive where parallel to the atom's spin.", "The dipolar part is summed over the spin density of the run without spin–orbit coupling. It leaves out each atom's field on itself, taking an atom to be all the points that lie nearest to it. With touching spheres as the atoms, it would be +0.0152 meV per magnetic atom, in place of +0.0129.", "In its projected form, r²SCAN sees the spin density only along the direction that is being tested, so a tilt of the spins away from that direction has no exchange field.", "The finest k-mesh has 3,072 points. The directions' energies are summed on it by tetrahedra, which have no smearing but converge more slowly with the k-mesh. The density, the spin and orbital moments and the elements' shares have a Gaussian smearing of 0.1 eV. The PAW data and the cutoff, of 495 eV, are the defaults of the DFT code."]}, "run_times": {"this_property": ["r²SCAN single point (8 atoms, 384 k-points, spin-polarised): 18 s on 4 vCPUs (Intel Xeon).", "NumPy and SciPy, dipolar sum over the spin density: 3 s on 4 vCPUs (Intel Xeon).", "r²SCAN single point with force-theorem magnetic anisotropy, continued from the converged state (8 atoms, 384 k-points, 3,072-point k-mesh for the non-self-consistent bands, spin-polarised): 2.5 min on 4 vCPUs (Intel Xeon).", "Together these used 11 vCPU-minutes."]}}